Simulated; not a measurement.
{"formula": "BaCaOsO6", "space_group": "P312", "property": "Mössbauer parameters", "of": {"nucleus": "189Os"}, "method": {"name": "r²SCAN", "program": "dft", "known_error": "These runs use's own PAW data, which differ from the ground state's."}, "notes": ["The parameters are for atoms at rest. Velocities are for the γ ray of 36.2 keV. The coupling is eQVzz, for the ground level's tabulated quadrupole moment Q of +860 mb (Stone, IAEA, INDC(NDS)-0833, 2021).", "The isomer shift is against a source of ¹⁸⁹Ir, from the density at the nucleus by a straight line that is fitted to the measured shifts of 5 sites. So few sites, none of them in an alloy, make the known error itself unsure, and three of them are complex ions, which we calculated in salts of our own choice. We haven't compared this nucleus's calculated couplings with measured ones.", "Spin–orbit coupling is left out, which can move the gradients at and beside Os. In our tests it moved some heavy elements' by next to nothing, and Bi's in Bi₂Se₃ by over half.", "The remaining notes are on the crystal's structure and ground state.", "The gap in r²SCAN is typically 20 to 30% too narrow, by our tests."], "structure": {"cell": {"a": 5.621, "c": 5.424}, "sites": [["Ba", "1a", 0, 0, 0], ["Ca", "1d", "1/3", "2/3", 0.5], ["Os", "1f", "2/3", "1/3", 0.5], ["O", "6l", 0.4052, 0.0576, 0.6966]], "relaxed_in": "r²SCAN", "starting_structure": "a calculated one from the Alexandria database"}, "values": {"sites": {"Os": {"isomer_shift_mm_per_s": -2.77, "quadrupole_coupling_mm_per_s": -0.96, "Vzz_1e21_V_per_m2": -1.35, "asymmetry": 0, "Vzz_axis": "along c"}}}, "ground_state": {"method": "r²SCAN", "program": "dft", "energy_above_hull_meV_per_atom": 37, "magnetic_order": "none"}, "notes_on_the_results": {"notes": ["By Löwdin's projections in the DFT code, Os's d orbitals hold 5.35 electrons, and dxy + dx²−y² − (dxz + dyz)/2 − dz² is 0.00, with z along the axis of Vzz. These counts move charge from anions to cations, so they compare only between sites with like neighbours, and to about 0.03 electron. A positive imbalance makes Vzz more positive, but uneven p orbitals, which aren't counted, often outweigh it."]}, "run_times": {"this_property": ["r²SCAN single point with electric field gradients (9 atoms, 7×7×7 k-mesh): 14 s on 4 vCPUs (Intel Xeon).", "r²SCAN single point (9 atoms, 7×7×7 k-mesh): 7 s on 4 vCPUs (AMD EPYC).", "Together these used 84 vCPU-seconds."]}}